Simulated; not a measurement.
{"formula": "La2CuSi", "space_group": "Amm2", "property": "a calculation that gave no result", "of": {"calculation": "the spins' linear response", "settings": {"transition": "Curie", "functional": "r2SCAN"}}, "method": {"name": "the spins' linear response, for the crystal as relaxed in r²SCAN", "program": "dft"}, "caution": "The crystal's structure or ground state is in some doubt; see the notes after the results.", "structure": {"cell": {"a": 4.224, "b": 4.313, "c": 11.311}, "sites": [["La", "2a", 0, 0, 0], ["La", "2b", 0.5, 0, 0.2852], ["Cu", "2a", 0, 0, 0.6959], ["Si", "2b", 0.5, 0, 0.58]], "relaxed_in": "r²SCAN", "starting_structure": "a calculated one from the Alexandria database"}, "ground_state": {"method": "r²SCAN", "program": "dft", "energy_above_hull_meV_per_atom": 38, "magnetic_order": "ferromagnetic"}, "notes_on_the_results": {"notes": ["The calculation in r²SCAN gave no ordering temperature. The response couldn't be completed, as happens where a moment dies on the finer mesh or the state is unstable, so there are no values.", "The remaining notes are on the crystal's structure and ground state.", "DFT often gives a metal weak moments that the real one lacks, so this one's may not be real."]}, "run_times": {"this_calculation": ["r²SCAN single point (4 atoms, 160 k-points, spin-polarised, light settings): 13 s on 4 vCPUs (AMD EPYC).", "r²SCAN single point with exchange couplings, stopped by an error (4 atoms, 864 k-points, spin-polarised): 9.5 min on 16 vCPUs (AMD EPYC).", "Together these used 2.6 vCPU-hours."]}}